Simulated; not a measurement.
{"formula": "Cu2WS4", "space_group": "I-42m", "property": "point defect", "of": {"defect": "interstitial H"}, "method": {"name": "DD-RSH-CAM supercell at one k-point, with the atoms held where r²SCAN+rVV10 left them after a search in PBEsol, and corrected for its size", "program": "VASP 6.6.1, with our DFT code for the band gap and the permittivities, and pydefect 0.10.1 for the correction"}, "notes": ["Charges from +1 to −1 were calculated, in a supercell of 56 atoms whose images lie 10.8 Å apart. There, at one mean-value k-point, away from Γ, VASP relaxed eleven defect structures with PBEsol, and then, with r²SCAN+rVV10, the best at each charge that the defect held. A relaxation stops, often at its first step in the second functional, once it is predicted to gain under 4 meV more in the first or 8 meV in the second, and that gain is counted. One that runs out of steps may have up to 50 meV left. The size correction (after Kumagai and Oba) uses a static permittivity of 5.0 to 7.5 by axis.", "Only its likeliest places were calculated, so a lower one may have been missed. Only the nearest neighbours are listed, so longer bonds may be left out.", "The remaining notes are on the crystal's structure and ground state.", "r²SCAN+rVV10 puts Cu's and Ag's filled d levels too high, so such a compound's gap is typically 0.6 to 1.1 eV too narrow, and can close."], "values": {"host_band_gap_eV": 2.8, "stable_charges": [1, 0], "transition_levels": [{"charges": "+1/0", "above_valence_band_eV": 1.35, "below_conduction_band_eV": 1.45}]}, "structure": {"cell": {"a": 5.393, "c": 10.119}, "sites": [["Cu", "4c", 0, 0.5, 0], ["W", "2a", 0, 0, 0], ["S", "8i", 0.239, 0.239, 0.1274]], "relaxed_in": "r²SCAN+rVV10", "starting_structure": "a measured one from the Crystallography Open Database"}, "ground_state": {"method": "r²SCAN+rVV10", "program": "our DFT code", "energy_above_hull_meV_per_atom": 39, "magnetic_order": "none"}, "repeats": [{"of": "the study of a defect in DD-RSH-CAM", "report": ["Our DFT code repeated one DD-RSH-CAM run for each charge that counts, on the structure that was picked from VASP's runs, with its own PAW files. Counting from the valence-band top, it has (+1/0) at 1.38 eV; (0/−1) at 2.75 eV, where VASP has (+1/0) at 1.35 eV. VASP's values are in brackets. The gap, the step from the supercell's k-point to the true valence-band top and the permittivity weren't repeated. Our DFT code's orbitals weren't examined, so VASP's runs decide which states count."], "run_times": {"this_calculation": ["Our DFT code, DD-RSH-CAM single point, 4 runs (1 k-point): from 5.3 min (57 atoms, charged cell) to 14 min (57 atoms, spin-polarised) on 16 vCPUs (AMD EPYC), summing to 31 min.", "pydefect, finite-size charge corrections, 2 runs: 2 s each on 4 vCPUs (AMD EPYC).", "Our DFT code, r²SCAN+rVV10 single point with band energies (7 atoms, 147 k-points, bands at 26 k-points): 9 s on 4 vCPUs (AMD EPYC).", "Together these used 8.4 vCPU-hours."]}}], "notes_on_the_results": {"notes": ["VASP then ran DD-RSH-CAM on three of the defect's structures and on the perfect cell, with the atoms held. Those are the states that were stable in r²SCAN or might become so, and the hybrid hasn't tested any other charge. The valence-band top is the perfect cell's highest level, moved by r²SCAN's step from its k-point to the true top, and the gap of 2.8 eV is DD-RSH-CAM's by our DFT code. These values leave out spin–orbit coupling, which narrows the ground state's gap by 0.02 eV. DD-RSH-CAM's share of exact exchange falls from 100% at short range to 16% at long range, which is the inverse of the crystal's electronic permittivity, and is half way between at 0.4 Å. Where a band edge is made of d levels whose shell isn't full, DD-RSH-CAM's gap can be far too wide: by 1 to 3 eV in the monoxides from MnO to NiO (Liu et al., 2020, J. Phys.: Condens. Matter 32, 015502). In our tests it is 0.7 eV too wide in TiO₂, whose shell is empty, and in LiCoO₂, whose cobalt has no moment, it is 6.5 eV where HSE06 gives 4.2. In our tests DD-RSH-CAM gives Cu₂O its measured gap, but makes those of CuCl, CuBr and CuI 0.5 to 0.8 eV too wide.", "As the Fermi level rises through the gap, the defect's charge goes from +1 to 0. (+1/0) lies 1.35 eV above the valence-band top and 1.45 eV below the conduction-band bottom. No negative state was found to be stable in the gap (though the crossing (0/−1) lies only 0.05 eV inside the conduction band).", "Counting from the valence-band top, the study from r²SCAN+rVV10's energies, in HSE06's gap of 2.3 eV, has (+1/0) at 1.26 eV; (0/−1) at 2.05 eV. That puts (+1/0) 1.07 eV and (0/−1) 0.28 eV below HSE06's conduction-band bottom.", "At a charge of +1, it has 1 S at 1.38 Å. At a charge of 0, with one unpaired electron and 74% of the atoms' spin on one W, it has 1 S at 1.37 Å."], "on_the_method": {"known_error": "This sort of defect wasn't checked systematically, but donors' levels deeper than 0.1 eV were 0.4 eV from measured ones on average, and anion vacancies' 0.2 eV."}}, "run_times": {"this_property": ["Our DFT code, r²SCAN DFPT permittivity and Born charges with their ground state (7 atoms, 5×5×5 k-mesh, further k-points of its own for the field's response): 41 s on 4 vCPUs (Intel Xeon).", "Our DFT code, RPA@r²SCAN dielectric matrix at one q-point with its ground state (7 atoms, 4 k-points, 1,321 empty bands, 150 eV screening cutoff): 21 s on 16 vCPUs (AMD EPYC).", "Our DFT code, DD-RSH-CAM single point (7 atoms, 75 k-points): 30 s on 16 vCPUs (AMD EPYC).", "Our DFT code, DD-RSH-CAM's screened stand-in single point with band energies (7 atoms, 75 k-points, bands at 5 k-points): 61 s on 16 vCPUs (AMD EPYC).", "Our DFT code, r²SCAN single point, 2 runs (7 atoms): 7 s (75 k-points) and 10 s (245 k-points) on 4 vCPUs (AMD EPYC).", "Our DFT code, r²SCAN single point with band energies, 3 runs (7 atoms, 75 k-points): from 9 s (bands at 12 k-points) to 14 s (bands at 63 k-points) on 4 vCPUs (AMD EPYC), summing to 34 s.", "Our DFT code, HSE06 single point with band energies (7 atoms, 75 k-points, bands at 5 k-points): 45 s on 16 vCPUs (AMD EPYC).", "Our DFT code, r²SCAN single point with band energies (7 atoms, 147 k-points, bands at 4 k-points): 9 s on 4 vCPUs (AMD EPYC).", "Our DFT code, r²SCAN DFPT Γ-point phonons, permittivity and Born charges with their ground state (7 atoms, 5×5×5 k-mesh, further k-points of its own for the field's response): 22 s on 16 vCPUs (AMD EPYC).", "pydefect, finite-size charge corrections, 13 runs: 2 to 3 s each on 4 vCPUs (AMD EPYC), summing to 29 s.", "Its runs, timed or not, include those on the perfect crystal, and the semilocal search for the defect's structures."]}}